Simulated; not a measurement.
{"formula": "CsGdMgTe3", "space_group": "Cmcm", "property": "orbital make-up of the electronic states", "method": {"name": "r²SCAN+rVV10, with Löwdin's projections of the states", "program": "our DFT code", "known_error": "In our tests on 61 crystals, our DFT code and VASP agreed within 0.05 eV on a centre and 1 point on a share nine times in ten, but another choice of orbitals often changes a share by 10 to 60% of itself, and typically moves a centre by 0.1 eV, or by 0.3 for an early metal's d and 0.7 for a metal's p."}, "notes": ["Our DFT code projects the states on free atoms' orbitals, made orthogonal by Löwdin's method, and our own script averages over energy, so counts and shares are approximate.", "A shell's centre is the mean energy of the middle 80% of its filled states, over all its element's atoms, and its marks are the means around their 10% and 90% points. Its count includes its share of the bonds, so a formally empty shell has one too.", "r²SCAN puts Gd's filled 4f states about 3 eV too high, and its empty ones too low.", "Energies are from the valence-band top, and states are counted down to −12 eV, or −17 for Cs 5p, Gd 5d, Te 5s and Te 5p. A shell may have gaps between its marks, so its centre is a mean and needn't be a level. Weight in a distant band can pull a mark far out, and the centre too.", "The shares of the highest filled and the lowest empty state are means over any states that are degenerate with them. Those within 0.3 eV can differ, since a flatter band nearby can outweigh that state.", "The rest of the states lies in shells that aren't named, such as most elements' outer s, or in no orbital, as between the atoms. Most metals' empty p shells aren't projected on, so their neighbours' counts and shares take in part of that weight.", "The empty d shell of Cs isn't projected on, so the other atoms' shares take in part of that weight.", "The d shell of Gd is wide enough to take in part of the neighbours' states, so its weight in the filled states can be too high.", "These states are calculated without spin–orbit coupling, which would split Cs 5p, Gd 4f and Te 5p.", "The remaining notes are on the crystal's structure and ground state.", "The gap in r²SCAN+rVV10 is typically 20 to 30% too narrow, by our tests.", "With spin–orbit coupling a gap in r²SCAN+rVV10 is usually too narrow, so it needn't be nearer the real one than the gap without.", "r²SCAN+rVV10 can choose the wrong magnetic order, or give one to a crystal that really has none."], "caution": "The crystal's structure or ground state is in some doubt; see the notes after the results.", "structure": {"cell": {"a": 4.534, "b": 16.693, "c": 11.898}, "sites": [["Cs", "4c", 0, 0.2558, 0.25], ["Gd", "4a", 0, 0, 0], ["Mg", "4c", 0, 0.5395, 0.25], ["Te", "4c", 0, 0.9397, 0.25], ["Te", "8f", 0, 0.3758, 0.5515]], "relaxed_in": "r²SCAN+rVV10", "starting_structure": "a calculated one, made by putting other elements into a structure from the Materials Project or the Crystallography Open Database and relaxing it with the learned potential PET-OMat"}, "values": {"filled_shells": {"Cs 5p": {"electrons_per_atom": 6.0, "centre_eV": -8.23, "lower_mark_eV": -8.4, "upper_mark_eV": -8.1}, "Gd 5d": {"electrons_per_atom": 1.9, "centre_eV": null, "lower_mark_eV": null, "upper_mark_eV": -1.0}, "Gd 4f": {"electrons_per_atom": 7.1, "centre_eV": -5.03, "lower_mark_eV": -5.1, "upper_mark_eV": -5.0}, "Te 5s": {"electrons_per_atom": 1.8, "centre_eV": -10.09, "lower_mark_eV": -10.7, "upper_mark_eV": -8.7}, "Te 5p": {"electrons_per_atom": 4.9, "centre_eV": -1.55, "lower_mark_eV": -3.0, "upper_mark_eV": -0.5}}, "shares_within_0.3_eV_of_the_valence_band_top_percent": {"Te 5p": 93, "Gd 4f": 3, "Gd 5d": 2, "the rest": 3}, "shares_within_0.3_eV_of_the_conduction_band_bottom_percent": {"Gd 4f": 93, "Gd 5d": 4, "Te 5p": 1, "the rest": 2}, "shares_of_the_highest_filled_state_percent": {"Te 5p": 94, "Gd 4f": 4, "the rest": 2}, "shares_of_the_lowest_empty_state_percent": {"Gd 4f": 84, "Gd 5d": 10, "Te 5p": 1, "the rest": 4}}, "ground_state": {"method": "r²SCAN+rVV10", "program": "our DFT code", "energy_above_hull_meV_per_atom": 0, "magnetic_order": "antiferromagnetic"}, "notes_on_the_results": {"notes": ["Part of Gd 5d lies far down, among the s bands, which pull its lower mark down to −8.8 eV, and can pull its centre too, which comes out at −2.40 eV, so neither is given as a value.", "The highest energy at which Cs 5p holds most of the states is −8.08 eV, and the next band begins 3.00 eV above that.", "The remaining notes are on the crystal's structure and ground state.", "The ground state's band edges weren't searched for again with spin–orbit coupling, so its gap with that may be too wide."]}, "run_times": {"this_property": ["Our DFT code, r²SCAN+rVV10 single point with density of states (24 atoms, 3×3×3 k-mesh, 245-point k-mesh for the density of states, spin-polarised): 6.3 min on 16 vCPUs (AMD EPYC)."]}}